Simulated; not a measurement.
{"formula": "C15H16N2OS", "space_group": "P2_1", "property": "orbital make-up of the electronic states", "method": {"name": "r²SCAN+rVV10, with Löwdin's projections of the states", "program": "our DFT code", "known_error": "In our tests on 61 crystals, our DFT code and VASP agreed within 0.05 eV on a centre and 1 point on a share nine times in ten, but another choice of orbitals often changes a share by 10 to 60% of itself, and typically moves a centre by 0.1 eV, or by 0.3 for an early metal's d and 0.7 for a metal's p."}, "notes": ["Our DFT code projects the states on free atoms' orbitals, made orthogonal by Löwdin's method, and our own script averages over energy, so counts and shares are approximate.", "A shell's centre is the mean energy of the middle 80% of its filled states, over all its element's atoms, and its marks are the means around their 10% and 90% points. Its count includes its share of the bonds, so a formally empty shell has one too.", "What a shell has below the lowest energy that is counted, as in the 2s bands of N, O and F, is left out, so its count can be short.", "Energies are from the valence-band top, and states are counted down to −12 eV. A shell may have gaps between its marks, so its centre is a mean and needn't be a level. Weight in a distant band can pull a mark far out, and the centre too.", "The shares of the highest filled and the lowest empty state are means over any states that are degenerate with them. Those within 0.3 eV can differ, since a flatter band nearby can outweigh that state.", "The rest of the states lies in shells that aren't named, such as most elements' outer s, or in no orbital, as between the atoms.", "The remaining notes are on the crystal's structure and ground state.", "In a crystal of molecules, the gap in r²SCAN+rVV10 was typically 35 to 45% narrower than by G₀W₀ in our tests."], "values": {"filled_shells": {"C 2p": {"electrons_per_atom": 2.8, "centre_eV": -4.79, "lower_mark_eV": -8.9, "upper_mark_eV": -1.2}, "H 1s": {"electrons_per_atom": 0.7, "centre_eV": -5.26, "lower_mark_eV": -9.5, "upper_mark_eV": -2.5}, "O 2p": {"electrons_per_atom": 4.6, "centre_eV": -3.84, "lower_mark_eV": -7.0, "upper_mark_eV": -1.2}, "N 2p": {"electrons_per_atom": 3.5, "centre_eV": -4.09, "lower_mark_eV": -9.5, "upper_mark_eV": -0.4}, "S 3p": {"electrons_per_atom": 4.0, "centre_eV": -2.59, "lower_mark_eV": -7.0, "upper_mark_eV": -0.5}}, "shares_within_0.3_eV_of_the_valence_band_top_percent": {"C 2p": 52, "N 2p": 24, "H 1s": 10, "S 3p": 6, "O 2p": 6, "the rest": 2}, "shares_within_0.3_eV_of_the_conduction_band_bottom_percent": {"C 2p": 57, "N 2p": 22, "H 1s": 10, "S 3p": 6, "O 2p": 1, "the rest": 6}, "shares_of_the_highest_filled_state_percent": {"C 2p": 46, "N 2p": 29, "H 1s": 9, "S 3p": 8, "O 2p": 6, "the rest": 2}, "shares_of_the_lowest_empty_state_percent": {"C 2p": 58, "N 2p": 22, "H 1s": 9, "S 3p": 4, "O 2p": 1, "the rest": 6}}, "structure": {"cell": {"a": 5.2, "b": 10.934, "c": 11.374, "beta": 89.85}, "sites": [["C", "2a", 0.024, 0, 0.3827], ["C", "2a", 0.0612, 0.0729, 0.1496], ["C", "2a", 0.1358, 0.4936, 0.8171], ["C", "2a", 0.117, 0.6908, 0.1893], ["C", "2a", 0.1552, 0.4594, 0.6991], ["C", "2a", 0.1608, 0.8944, 0.7688], ["C", "2a", 0.2242, 0.0764, 0.3479], ["C", "2a", 0.2396, 0.1141, 0.2315], ["C", "2a", 0.1983, 0.8061, 0.6642], ["C", "2a", 0.3176, 0.4402, 0.9064], ["C", "2a", 0.3341, 0.6338, 0.2545], ["C", "2a", 0.379, 0.6841, 0.375], ["C", "2a", 0.4145, 0.8925, 0.6278], ["C", "2a", 0.4716, 0.4803, 0.0965], ["C", "2a", 0.4805, 0.5414, 0.2129], ["H", "2a", -0.0309, 0.9316, 0.7829], ["H", "2a", -0.0034, 0.4722, 0.5263], ["H", "2a", 0.0647, 0.64, 0.1109], ["H", "2a", 0.0765, 0.101, 0.0585], ["H", "2a", 0.0349, 0.803, 0.6044], ["H", "2a", -0.0487, 0.6999, 0.2482], ["H", "2a", 0.168, 0.7842, 0.1632], ["H", "2a", 0.2576, 0.3454, 0.9257], ["H", "2a", 0.2592, 0.7134, 0.6851], ["H", "2a", 0.3355, 0.7818, 0.3769], ["H", "2a", 0.3104, 0.4002, 0.6703], ["H", "2a", 0.3655, 0.1071, 0.4113], ["H", "2a", 0.2516, 0.64, 0.4391], ["H", "2a", 0.3928, 0.1742, 0.2023], ["H", "2a", 0.4238, 0.1699, 0.5956], ["H", "2a", 0.5118, 0.4334, 0.8684], ["O", "2a", 0.4069, 0.3922, 0.4396], ["N", "2a", 0.3212, 0.5098, 0.0139], ["N", "2a", 0.3445, 0.979, 0.7136], ["S", "2a", 0.3049, 0.8542, 0.9099]], "relaxed_in": "r²SCAN+rVV10", "starting_structure": "a measured one from the Crystallography Open Database"}, "ground_state": {"method": "r²SCAN+rVV10", "program": "our DFT code", "energy_above_hull_meV_per_atom": 216, "magnetic_order": "none"}, "notes_on_the_results": {"notes": ["The remaining notes are on the crystal's structure and ground state.", "Its volume ends 10% smaller than in the measured structure from which it began. The calculation leaves out thermal and zero-point expansion."]}, "run_times": {"this_property": ["Our DFT code, r²SCAN+rVV10 single point with density of states (70 atoms, 45 k-points, 275-point k-mesh for the density of states): 3.2 min on 16 vCPUs (AMD EPYC)."]}}